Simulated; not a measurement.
{"formula": "TaS3", "space_group": "P2_1/m", "property": "surface energy and work function", "of": {"face": "(1 0 -2)", "terminations": ["S, with S at 0.71 Å, TaS2 (out of Ta2S2) at 1.83 Å, S at 3.25 Å and Ta2S2 at 3.53 Å beneath it as cut", "S, with Ta (out of Ta2S2) at 1.55 Å, S at 1.92 Å, S at 2.17 Å, S at 2.93 Å and S at 3.63 Å beneath it as cut"]}, "method": {"name": "r²SCAN+rVV10 on a slab", "program": "dft"}, "notes": ["The cut isn't flat, but goes round some atoms.", "The cut breaks 2.9 Ta–S (2.57 to 2.88 Å) bonds per nm², for the two new faces together.", "The slab's two sides differ, so its energy and stress are their means, and any pair of numbers is in the order of the terminations.", "The slab is bare and stoichiometric. A learned potential (PET-OMat) chose its cut and starting positions, from which r²SCAN+rVV10 relaxed it, with its middle held.", "The values leave out spin–orbit coupling."], "caution": "Some of these results are doubtful; see the notes after them.", "structure": {"cell": {"a": 9.56, "b": 3.349, "c": 14.738, "beta": 107.66}, "sites": [["Ta", "2e", 0.024, 0.25, 0.3815], ["Ta", "2e", 0.339, 0.25, 0.0409], ["Ta", "2e", 0.3947, 0.25, 0.7023], ["S", "2e", 0.1265, 0.25, 0.5642], ["S", "2e", 0.4051, 0.25, 0.2238], ["S", "2e", 0.4612, 0.25, 0.9062], ["S", "2e", 0.5845, 0.25, 0.4158], ["S", "2e", 0.7705, 0.25, 0.2536], ["S", "2e", 0.7718, 0.25, 0.5997], ["S", "2e", 0.8251, 0.25, 0.0693], ["S", "2e", 0.8398, 0.25, 0.9315], ["S", "2e", 0.9344, 0.25, 0.7343]], "relaxed_in": "r²SCAN+rVV10", "starting_structure": "a measured one from the Crystallography Open Database", "slab": {"atoms": 48, "thickness_A": 13.2, "surface_cell": {"a": 3.35, "b": 20.29, "gamma": 90.0}}}, "values": {"mean_surface_energy_J_per_m2": null, "work_function_eV": null}, "ground_state": {"method": "r²SCAN+rVV10", "program": "dft", "energy_above_hull_meV_per_atom": 0, "magnetic_order": "none"}, "notes_on_the_results": {"notes": ["More than 3.5 Å below the face, neighbouring atoms move 0.5 Å against each other as the slab relaxes, so it may no longer be a piece of this crystal. So its figures are unreliable, and none is given as a value."], "on_the_method": {"known_error": "None applies, since it gives no value."}}, "run_times": {"this_property": ["The learned potential PET-OMat, first guess at the structure, which DFT may not use (24 atoms): 10 s on 4 vCPUs (Intel Xeon).", "The learned potential PET-OMat, screening and relaxations of candidate slabs, 3 runs (at most 112 atoms): from 2.1 min (1 face) to 4.9 min (12 faces) on 16 vCPUs, summing to 11 min.", "r²SCAN+rVV10 relaxation in a fixed cell, 3 runs (48 atoms, cell with vacuum): from 4.8 min (33 k-points, 5 steps) to 16 min (33 k-points, 6 steps) on 16 vCPUs, summing to 33 min.", "r²SCAN+rVV10 single point, 6 runs: from 38 s (24 atoms, 510 k-points) to 4.9 min (48 atoms, 68 k-points, cell with vacuum) on 16 vCPUs, summing to 12 min.", "Together these used 15 vCPU-hours.", "These runs were for 3 cuts of its faces together."]}}